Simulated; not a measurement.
{"formula": "BaFeO3", "space_group": "Pm-3m", "property": "plasma frequency and Fermi velocity", "method": {"name": "r²SCAN+U (U = 2.5 eV on Fe)", "program": "The DFT code and BoltzTraP2 26.3.1", "known_error": "In our tests on 28 metals, its plasma frequencies missed the measured ones by 13% in the median and were mostly too high, most of all in the magnets Fe and FeSn, at 1.7 and 2.6 times the measured."}, "notes": ["BoltzTraP2 interpolated the bands from 140 irreducible k-points. The sums over the Fermi surface are at 300 K, without spin–orbit coupling. The plasma frequency is Drude's, unscreened. All electrons are taken to have one mean free path λ, which isn't calculated. Correlations that make electrons heavier are left out.", "These figures depend on the U, and this method can leave a real Mott insulator metallic.", "These are the figures of the magnetic order that is given, and can change much with that order.", "The remaining notes are on the crystal's structure and ground state.", "r²SCAN+U can choose the wrong magnetic order, or give one to a crystal that really has none."], "caution": "The crystal's structure or ground state is in some doubt; see the notes after the results.", "values": {"plasma_frequency_eV": 3.18, "rms_fermi_velocity_1e5_m_per_s": 5.58, "resistivity_times_mean_free_path_1e-16_ohm_m2": 29.9, "spin_polarisation_of_current_percent": 100}, "structure": {"cell": {"a": 3.962}, "sites": [["Ba", "1a", 0, 0, 0], ["Fe", "1b", 0.5, 0.5, 0.5], ["O", "3c", 0, 0.5, 0.5]], "relaxed_in": "r²SCAN+U (U = 2.5 eV on Fe)", "starting_structure": "a calculated one from the Materials Project"}, "ground_state": {"method": "r²SCAN+U", "program": "dft", "energy_above_hull_meV_per_atom": 48, "magnetic_order": "ferromagnetic"}, "notes_on_the_results": {"notes": ["The mean plasma frequency is 3.17 eV for the majority spin and 0.15 eV for the minority spin, which add in squares. In these sums the two spins have 0.14 and 0.02 states per eV and atom, with root-mean-square velocities of 5.87 and 0.86 × 10⁵ m/s. With one relaxation time, the current's spin polarisation is 100%, in favour of the majority spin.", "The remaining notes are on the crystal's structure and ground state.", "The crystal lies 48 meV per atom above another structure of this formula, in space group R3m.", "The Fe ions lie on a symmetry axis and, by a rough count from the net moment, may have their d level partly filled, and no run started from a Jahn–Teller distortion that alternates from ion to ion. So r²SCAN+U could have missed a gap that needs such a distortion, or an order of the orbitals or charges.", "The crystal comes out as a metal with its U, which suits insulators: a U favours moments, and an order of charges or orbitals that would open a gap can be missed."]}, "run_times": {"this_property": ["r²SCAN+U single point with band energies, 2 runs (5 atoms, 1,372 k-points, spin-polarised): 13 s (bands at 60 k-points) and 17 s (bands at 140 k-points) on 4 vCPUs (AMD EPYC).", "r²SCAN+U single point with band energies (5 atoms, 1,372 k-points, bands at 320 k-points, spin-polarised): 9 s on 16 vCPUs (AMD EPYC).", "BoltzTraP2, band interpolation and Boltzmann transport, 2 runs (5 atoms, 8 bands): 14 s (60 irreducible k-points) and 16 s (140 irreducible k-points) on 4 vCPUs (Intel Xeon).", "Together these used 6.4 vCPU-minutes."]}}